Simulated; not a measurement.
{"material": "amorphous SiO₂/largely crystalline HfO₂ with an oxide layer of 50% Tb and 50% Zr", "family": "dipole layers between amorphous silica and largely crystalline hafnia", "design": {"dopant": "Zr", "codopant": "Tb", "share": 50}, "added_cations_1e14_per_cm2": {"Tb": 3.63, "Zr": 3.63}, "method": "Learned potentials made this structure. NEP89 quenched the two films, and PET-MAD relaxed them, and then, with every mass set to 25 u, melted the middle of the stack at 5000 K, held it at 3200 K for 4.5 ps, cooled it to 1400 K in 9 ps and then to 100 K, and relaxed it. r²SCAN in our DFT code at 500 eV (PAW, Γ point, dipole correction) then relaxed it for up to 12 steps, towards 0.12 eV/Å. Atoms tagged 0 stayed where the potentials put them, and those tagged 2 moved as one body. The undoped stacks' and crystalline oxides' values were calculated beforehand in our DFT code, with the same PAW files. A threshold shift is the vacuum step of a blank, which is the same stack with a layer of HfO₂, less this stack's. The learned potential is poor for open 4f shells, so it melted Y in place of Tb, and only the DFT relaxation tells the two apart. There Tb is trivalent, with its 4f electrons held in the core, so their levels are left out of the gap.", "check_against_measurements": "This method missed its check: for six elements, differences between mean shifts were 0.32 V off, where 0.25 was allowed and predicting no change gives 0.44. That supports a large change's direction, and not its size. The other quantities are unchecked. No measured shift was compared for Tb. No measured shift was compared for Zr.", "limits": "There is no silicon channel, gate metal or fixed charge, and the layer was put at the interface by hand. The potentials have no explicit long-range electrostatics. PET-MAD's energies favour large dipoles more than r²SCAN's do, so it probably exaggerates differences between layers. The slab's free faces can set its gap. The melt's height is fixed by an assumed volume for each oxide, which the added thickness mostly repeats.", "note": "This is one small glass. Its step scatters from glass to glass by 0.6 to 1.2 V, depending on the layer, so only the mean of many is a prediction. A state's shares are as our DFT code divides it among the atoms, and another division would give other shares.", "caution": "Some of these results are doubtful; see the notes after them.", "zero_of_the_shifts": "The blank only adds HfO₂ to HfO₂, which should shift nothing, yet its vacuum step lies 0.26 ± 0.05 V from that of the stack with no layer, for an unknown cause. So the zero of these shifts is unsure by about that much, and those from the blank were mostly more negative than the measured ones.", "threshold_shift_of_all_cells_V": {"mean": -0.348, "standard_error": 0.06, "cells": 125, "mean_from_the_stack_with_no_layer": -0.085}, "r2SCAN": {"vacuum_step_hafnia_less_silica_eV": -1.385, "slab_gap_eV": 4.346, "highest_filled_state_shares": {"Si": 0.0, "O": 0.96, "Hf": 0.04, "Zr": 0.0, "Tb": 0.0}, "lowest_empty_state_shares": {"Si": 0.0, "O": 0.47, "Hf": 0.35, "Zr": 0.04, "Tb": 0.14}, "threshold_shift_V": -0.41, "largest_force_left_eV_per_angstrom": 1.055, "dopants": {"Tb": {"effective_coordination_number": 4.92, "oxygen_bond_angstrom": 2.266, "share_of_its_oxygens_on_Si": 0.47, "share_of_its_oxygens_on_Hf": 0.27}, "Zr": {"effective_coordination_number": 5.13, "oxygen_bond_angstrom": 2.063, "share_of_its_oxygens_on_Si": 0.33, "share_of_its_oxygens_on_Hf": 0.5}}, "Si_O_Si_bridges": 42, "oxygens_on_one_Si": 12, "O_O_bonds": 0}, "structure_from_the_learned_potentials": {"cell_angstrom": [10.5, 10.5, 29.0], "elements": "Si O O Si O O Si O O O O O O O O O O O Si Si O Si O O O O Si Si O O Si O O Si Si O Si O Si Si O O O O Si Si O O O O O O O Si Si O O O Si Si Si O O Si O O O Si O O O Si O O O O Hf O O O O Hf O O O O Hf O O O O O O Hf O Hf O O Hf O O O O Hf Hf Hf Hf Hf O Hf Hf Hf Hf O Hf Hf Hf O Hf O O O O Hf O Hf O O O O O O O O O O Hf O O Hf O Hf O O O O Zr O O Zr Tb O O O O Zr O O Tb O Tb O Tb O O Zr", "tags": "0010011010001101100100001001101110110010011110000110110111001001011101011112112111121122221212222122122211212111212211221112211122121222112221121111111111111111111111", "positions_angstrom": [[9.808, 4.388, 5.976], [6.827, 3.411, 7.77], [0.019, 6.157, 13.622], [0.954, 9.727, 6.423], [6.502, 7.398, 5.427], [5.056, 6.618, 9.689], [2.954, 4.543, 9.228], [2.878, 5.903, 8.332], [8.436, 8.077, 9.72], [0.759, 0.532, 5.438], [5.803, 4.938, 5.979], [9.678, 7.114, 7.431], [5.593, 5.736, 12.266], [4.684, 10.312, 10.809], [9.866, 4.404, 7.591], [2.985, 8.187, 9.402], [0.068, 0.166, 16.028], [4.779, 7.23, 7.264], [6.358, 0.833, 6.411], [8.591, 9.543, 10.505], [8.28, 4.0, 5.582], [10.03, 7.358, 5.868], [0.396, 3.266, 5.483], [7.738, 0.859, 7.31], [6.736, 4.21, 10.136], [0.888, 8.255, 5.742], [6.811, 3.658, 6.173], [1.245, 7.247, 13.337], [2.232, 9.78, 11.215], [4.859, 0.7, 7.127], [10.236, 4.178, 9.138], [3.977, 7.583, 11.766], [5.75, 1.636, 12.356], [3.263, 0.778, 7.562], [5.88, 3.303, 9.07], [3.41, 4.974, 10.771], [3.914, 7.117, 8.608], [10.159, 9.804, 7.445], [5.989, 0.756, 10.971], [6.037, 6.415, 6.623], [4.265, 3.652, 8.589], [1.212, 2.39, 14.904], [5.977, 1.799, 9.719], [1.392, 4.005, 9.299], [4.528, 6.115, 11.145], [0.844, 1.93, 6.288], [7.196, 6.24, 7.781], [6.655, 10.052, 5.43], [10.175, 5.834, 5.301], [3.153, 1.649, 11.825], [9.359, 5.345, 9.984], [2.39, 1.992, 6.851], [1.486, 7.322, 11.7], [3.205, 0.473, 10.709], [7.415, 8.677, 5.825], [9.52, 9.55, 11.81], [9.294, 3.027, 9.883], [3.021, 0.948, 9.171], [9.21, 0.554, 7.957], [8.287, 7.394, 8.199], [0.489, 1.749, 16.171], [6.299, 2.237, 5.567], [8.869, 8.301, 5.18], [2.635, 8.232, 11.015], [10.222, 1.77, 7.488], [8.207, 4.081, 12.247], [7.135, 10.126, 11.055], [4.208, 1.855, 13.091], [7.6, 8.695, 7.467], [9.065, 0.226, 9.508], [2.43, 9.941, 7.091], [8.332, 4.176, 10.667], [4.533, 5.518, 18.054], [8.308, 0.487, 14.444], [6.181, 5.386, 20.118], [6.199, 9.023, 23.809], [6.124, 4.022, 18.529], [6.245, 7.911, 19.969], [2.701, 9.026, 23.81], [6.141, 2.667, 19.989], [8.265, 0.192, 17.995], [2.577, 9.351, 18.488], [9.931, 5.065, 16.0], [4.445, 6.62, 21.806], [1.217, 2.381, 17.559], [9.718, 2.758, 19.458], [4.444, 2.622, 23.382], [9.697, 6.584, 23.767], [0.947, 9.345, 21.997], [2.697, 3.771, 23.82], [7.614, 2.751, 17.953], [6.195, 1.33, 23.753], [2.796, 5.356, 20.022], [2.698, 10.46, 22.277], [0.94, 1.374, 21.797], [6.199, 10.461, 22.28], [4.443, 1.37, 21.797], [2.728, 8.887, 16.49], [9.699, 10.464, 22.283], [9.699, 9.028, 23.815], [0.634, 7.911, 18.309], [4.448, 9.343, 21.991], [7.948, 1.374, 21.801], [4.449, 7.876, 23.387], [0.859, 1.491, 19.64], [8.03, 1.513, 19.64], [0.945, 2.622, 23.387], [2.728, 4.095, 18.25], [6.192, 3.771, 23.81], [1.038, 6.504, 19.664], [7.863, 6.637, 19.678], [9.512, 4.011, 17.746], [7.95, 7.877, 23.388], [6.225, 0.154, 19.914], [6.196, 5.211, 22.286], [2.696, 5.212, 22.293], [4.529, 6.836, 19.638], [4.464, 2.939, 18.056], [0.948, 7.878, 23.392], [9.695, 1.332, 23.758], [4.739, 8.199, 17.994], [2.747, 0.144, 20.173], [9.665, 5.887, 20.2], [9.697, 5.214, 22.294], [7.951, 6.622, 21.805], [6.477, 9.322, 18.422], [9.644, 0.317, 20.244], [4.001, 0.271, 17.95], [7.948, 4.096, 22.0], [7.952, 9.345, 21.995], [6.65, 2.825, 15.34], [2.698, 6.583, 23.763], [8.221, 8.189, 18.412], [2.693, 1.329, 23.748], [0.947, 4.098, 22.005], [6.201, 6.581, 23.758], [9.847, 9.306, 17.501], [9.366, 8.24, 15.856], [4.443, 4.094, 21.995], [7.946, 2.625, 23.387], [9.695, 3.773, 23.819], [4.334, 1.529, 19.598], [2.593, 2.642, 19.773], [0.943, 6.625, 21.809], [7.02, 5.897, 14.631], [8.197, 8.023, 13.578], [4.322, 10.053, 15.846], [4.229, 3.357, 13.598], [0.883, 10.416, 18.401], [9.509, 9.535, 13.827], [3.629, 6.883, 16.131], [7.897, 5.267, 18.142], [4.912, 8.29, 14.99], [0.863, 8.698, 13.88], [2.455, 6.526, 14.185], [8.924, 6.497, 14.919], [0.782, 4.898, 18.452], [6.208, 10.316, 16.548], [6.134, 7.55, 13.387], [4.074, 0.708, 14.253], [1.342, 4.533, 14.735], [2.756, 7.84, 19.794], [6.414, 3.938, 13.506], [9.496, 2.458, 16.372], [2.581, 4.926, 16.408], [7.644, 1.387, 16.065]]}, "structure_after_r2SCAN": {"cell_angstrom": [10.5, 10.5, 29.0], "elements": "Si O O Si O O Si O O O O O O O O O O O Si Si O Si O O O O Si Si O O Si O O Si Si O Si O Si Si O O O O Si Si O O O O O O O Si Si O O O Si Si Si O O Si O O O Si O O O Si O O O O Hf O O O O Hf O O O O Hf O O O O O O Hf O Hf O O Hf O O O O Hf Hf Hf Hf Hf O Hf Hf Hf Hf O Hf Hf Hf O Hf O O O O Hf O Hf O O O O O O O O O O Hf O O Hf O Hf O O O O Zr O O Zr Tb O O O O Zr O O Tb O Tb O Tb O O Zr", "tags": "0010011010001101100100001001101110110010011110000110110111001001011101011112112111121122221212222122122211212111212211221112211122121222112221121111111111111111111111", "positions_angstrom": [[9.808, 4.388, 5.976], [6.827, 3.411, 7.77], [0.208, 5.443, 12.979], [0.954, 9.727, 6.423], [6.502, 7.398, 5.427], [5.009, 6.609, 9.714], [2.948, 4.536, 9.213], [2.878, 5.903, 8.332], [8.405, 8.065, 9.703], [0.759, 0.532, 5.438], [5.803, 4.938, 5.979], [9.678, 7.114, 7.431], [5.5, 5.767, 12.241], [4.571, 10.238, 10.711], [9.866, 4.404, 7.591], [2.991, 8.262, 9.249], [-0.181, -0.492, 15.344], [4.779, 7.23, 7.264], [6.358, 0.833, 6.411], [8.535, 9.535, 10.448], [8.28, 4.0, 5.582], [10.03, 7.358, 5.868], [0.396, 3.266, 5.483], [7.738, 0.859, 7.31], [6.74, 4.072, 10.224], [0.888, 8.255, 5.742], [6.811, 3.658, 6.173], [1.301, 6.647, 12.795], [2.066, 9.703, 11.08], [4.859, 0.7, 7.127], [10.237, 4.194, 9.136], [3.806, 7.612, 11.677], [5.608, 1.583, 12.19], [3.263, 0.778, 7.562], [5.871, 3.264, 9.06], [3.393, 4.916, 10.762], [3.914, 7.117, 8.608], [10.159, 9.804, 7.445], [5.887, 0.665, 10.837], [6.037, 6.415, 6.623], [4.265, 3.652, 8.589], [0.999, 1.715, 14.26], [5.93, 1.72, 9.604], [1.382, 4.008, 9.286], [4.408, 6.146, 11.164], [0.844, 1.93, 6.288], [7.196, 6.24, 7.781], [6.655, 10.052, 5.43], [10.175, 5.834, 5.301], [2.993, 1.574, 11.713], [9.312, 5.361, 9.946], [2.39, 1.992, 6.851], [1.431, 7.034, 11.176], [3.078, 0.382, 10.626], [7.415, 8.677, 5.825], [9.534, 9.53, 11.692], [9.348, 3.047, 9.956], [2.952, 0.966, 9.137], [9.21, 0.554, 7.957], [8.287, 7.394, 8.199], [0.205, 1.11, 15.491], [6.299, 2.237, 5.567], [8.869, 8.301, 5.18], [2.508, 8.176, 10.816], [10.222, 1.77, 7.488], [8.265, 4.167, 12.293], [7.062, 10.075, 10.986], [4.083, 1.633, 12.954], [7.6, 8.695, 7.467], [9.011, 0.25, 9.498], [2.43, 9.941, 7.091], [8.355, 4.19, 10.684], [4.36, 4.905, 17.421], [7.704, -0.725, 14.129], [5.941, 4.678, 19.497], [5.949, 8.321, 23.189], [5.907, 3.333, 17.89], [6.041, 7.197, 19.374], [2.451, 8.323, 23.191], [5.884, 1.968, 19.346], [8.024, -0.519, 17.374], [2.254, 8.642, 17.942], [9.768, 4.312, 15.36], [4.196, 5.918, 21.187], [0.819, 1.771, 16.903], [9.448, 2.063, 18.861], [4.194, 1.92, 22.763], [9.447, 5.882, 23.148], [0.698, 8.642, 21.378], [2.448, 3.069, 23.2], [7.38, 2.013, 17.335], [5.945, 0.627, 23.134], [2.578, 4.655, 19.388], [2.448, 9.758, 21.658], [0.69, 0.672, 21.178], [5.95, 9.758, 21.661], [4.194, 0.667, 21.177], [2.455, 8.21, 15.949], [9.449, 9.762, 21.664], [9.449, 8.325, 23.196], [0.368, 7.277, 17.83], [4.199, 8.64, 21.372], [7.698, 0.671, 21.182], [4.199, 7.174, 22.768], [0.574, 0.812, 19.017], [7.78, 0.825, 19.03], [0.695, 1.92, 22.768], [2.495, 3.472, 17.625], [5.942, 3.069, 23.191], [0.791, 5.788, 19.074], [7.638, 5.9, 19.051], [9.316, 3.28, 17.044], [7.7, 7.174, 22.768], [5.978, -0.552, 19.349], [5.946, 4.509, 21.667], [2.446, 4.509, 21.673], [4.301, 6.169, 19.047], [4.203, 2.299, 17.44], [0.698, 7.176, 22.773], [9.446, 0.63, 23.138], [4.444, 7.645, 17.521], [2.464, -0.548, 19.582], [9.425, 5.182, 19.607], [9.448, 4.512, 21.674], [7.701, 5.92, 21.186], [6.263, 8.637, 17.883], [9.387, -0.398, 19.62], [3.496, -0.283, 17.359], [7.698, 3.394, 21.381], [7.702, 8.643, 21.375], [6.499, 2.351, 14.822], [2.448, 5.881, 23.144], [7.998, 7.477, 17.81], [2.444, 0.627, 23.129], [0.697, 3.396, 21.386], [5.951, 5.878, 23.138], [9.582, 8.582, 16.936], [9.333, 7.49, 15.313], [4.193, 3.391, 21.376], [7.696, 1.923, 22.768], [9.445, 3.071, 23.2], [4.039, 0.881, 18.981], [2.303, 1.964, 19.112], [0.694, 5.923, 21.19], [7.012, 5.619, 14.362], [8.499, 7.337, 12.892], [3.98, 9.546, 15.436], [3.976, 3.118, 13.542], [0.601, 9.778, 17.735], [9.551, 8.929, 13.548], [3.516, 6.306, 15.57], [7.694, 4.518, 17.55], [4.831, 7.876, 14.711], [0.87, 8.03, 13.462], [2.587, 5.949, 13.529], [8.965, 5.745, 14.175], [0.531, 4.21, 17.851], [5.792, 9.921, 16.275], [6.397, 7.554, 13.26], [3.954, 0.357, 13.93], [1.548, 3.815, 13.959], [2.5, 7.114, 19.224], [6.213, 3.793, 13.252], [9.174, 1.721, 15.625], [2.338, 4.359, 15.839], [7.286, 0.694, 15.498]]}, "notes_on_the_results": {"known_limit": "Where our DFT code holds a lanthanide's 4f shell in the core, it uses pslibrary's PAW files with an added f projector. That projector was set by agreement with VASP, so a repeat in VASP isn't wholly independent. "}, "run_times": ["melt and quench of 2 cells with the learned potential PET-MAD, 64 runs (166 atoms): 2,493 to 5,575 s each on 4 vCPUs (AMD EPYC, Intel Xeon).", "r²SCAN relaxation in our DFT code, 127 runs (166 atoms): 112 to 939 s each on 16 vCPUs (AMD EPYC, Intel Xeon).", "HSE06 single point in our DFT code, 4 runs (166 atoms): 434 to 899 s each on 16 vCPUs (AMD EPYC, Intel Xeon)."]}